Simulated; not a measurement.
{"material": "amorphous Ta₀.₆Sc₀.₄O₂.₁ on monolayer MoS₂", "family": "amorphous insulators on monolayer channels", "design": {"channel": "MoS2", "host": "Ta", "guest": "Sc", "share": 0.4, "nitrogen": 0}, "what": "one periodic stack of amorphous Ta₀.₆Sc₀.₄O₂.₁ and monolayer MoS₂, with two interfaces", "formula": "Mo12Sc14Ta22H8O80S24", "method": "A stack is periodic, with one perfect trigonal prismatic sheet of 12 formula units between the two faces of a film of the insulator. The film was melted and quenched alone by the learned potential PET-MAD, with every mass set to 25 u, and four hydrogens on each face, which extra anions balance (two H₂O in an oxide). Restraints kept it within 21 Å, the anions apart, and each hydrogen on an anion near its face. That potential, with D3's dispersion, laid the sheet on the film and set the stack's height. Then r²SCAN+rVV10 relaxed its atoms for up to about eight steps at Γ, and r²SCAN at one other k-point lined up the sheet and the film's middle by the potentials at their atoms. The insulator's edges are medians over 6 cells of the glass alone, which PET-MAD quenched and r²SCAN relaxed. They are from PBE0 with 1/ε∞ of exact exchange, in one snapshot of PET-MAD's zero-point and 300 K vibrations. The sheet is cut from the 2H crystal, as r²SCAN+rVV10 relaxes that. Its edges are the free sheet's in HSE06, each moved as spin–orbit coupling moves r²SCAN's. The code is our DFT code, but for the crystal, the spin–orbit shifts and the glass's ε∞, which are VASP's.", "check_against_measurements": {"summary": "This method failed its check, against 20 barriers for holes by photoemission on MoS₂ and WS₂ of one or more layers. A change of insulator was 1.31 eV off (root mean square), where 0.5 was allowed and predicting no change gives 1.28. The values were 1.0 eV off, and the worst, one each of TiO₂ and ZnO, 2.5 eV. Three changes of channel on silica were 0.95 eV off, against 0.57. Six conduction edges by internal photoemission were from 0.4 eV too low to 1.4 eV too high. These figures are from before hydrogen was tethered to the anions in the melt. The channel's gap, which the barrier for electrons subtracts, is unchecked, as are the density, the permittivity and the bonds.", "properties": {}}, "caveats": ["The barriers rest on the dipoles of the film's faces, which the potential and the assumed amount of hydrogen set, and the standard errors leave that out. The potential feels no long-range field, and nothing keeps a film unpolarised. So a stack's barriers are for the film's middle, between faces whose own can differ by 2 eV. An insulator that is grown on a sheet may meet it quite differently, and its screening of the sheet's gap isn't included.", "A stack has a gap if r²SCAN gives it over 0.3 eV at its one k-point. The others are averaged in, and the mean is unsound if they are the majority.", "By our own rule, a cell is partly crystallised if its cations' strongest Bragg peak is over half a perfect crystal's. Glassy ones have 0.15 to 0.4 of it, and some lie between.", "The hybrid's gaps of these glasses can miss those of real films by about 2 eV either way. Silica's is 9.9 eV against a measured 8.9 (Afanas'ev and Stesmans, 2000).", "The quick quench leaves defects in some films, such as molecules of water, or silicon with under four anions."], "this_stack": {"electron_barrier_ev": 1.687, "hole_barrier_ev": 2.11, "r2scan_gap_at_one_k_point_ev": 2.127}, "mean_of_all_stacks": {"electron_barrier_ev": 1.823, "hole_barrier_ev": 1.975, "percent_with_a_gap": 100.0}, "partly_crystallised": false, "strongest_bragg_peak_of_the_cations": 0.301, "closest_pair_across_without_hydrogen": {"atoms": "S–O", "angstrom": 2.95}, "hydrogens_on_no_anion": 0, "oxygens_with_two_or_more_hydrogens": 0, "quench_ps": 14.4, "structure_from_learned_potential": {"lattice_angstrom": [[11.0, 0.0, 0.0], [-5.5, 9.526, 0.0], [0.0, 0.0, 24.666]], "sites_fractional": [["Mo", 0.1572, 0.6695, 0.0677], ["S", 0.8247, 0.3356, 0.0047], ["S", 0.8226, 0.3375, 0.1299], ["Mo", 0.3228, 0.0017, 0.0679], ["S", 0.9916, 0.6705, 0.0041], ["S", 0.9892, 0.6688, 0.1302], ["Mo", 0.1569, 0.1695, 0.0685], ["S", 0.824, 0.8382, 0.0046], ["S", 0.823, 0.8353, 0.1302], ["Mo", 0.3227, 0.5029, 0.0676], ["S", 0.9917, 0.1712, 0.0061], ["S", 0.9904, 0.1703, 0.1317], ["Mo", 0.4893, 0.8357, 0.0673], ["S", 0.1566, 0.503, 0.0051], ["S", 0.1574, 0.5041, 0.1311], ["Mo", 0.4888, 0.3351, 0.0666], ["S", 0.1574, 0.0038, 0.0049], ["S", 0.1568, 0.0022, 0.131], ["Mo", 0.6551, 0.6698, 0.0666], ["S", 0.3214, 0.3354, 0.0045], ["S", 0.3246, 0.3371, 0.1306], ["Mo", 0.824, 0.0039, 0.0681], ["S", 0.4881, 0.6692, 0.004], ["S", 0.4894, 0.6698, 0.1301], ["Mo", 0.6565, 0.1689, 0.0673], ["S", 0.3232, 0.836, 0.0045], ["S", 0.3237, 0.8359, 0.1308], ["Mo", 0.8233, 0.5033, 0.0665], ["S", 0.4882, 0.1666, 0.0046], ["S", 0.4905, 0.1702, 0.1301], ["Mo", 0.9909, 0.8364, 0.0674], ["S", 0.6559, 0.5031, 0.0034], ["S", 0.6552, 0.5033, 0.1283], ["Mo", 0.9913, 0.337, 0.0684], ["S", 0.6574, 0.0025, 0.0045], ["S", 0.6558, 0.0027, 0.1306], ["O", 0.267, 0.7949, 0.6649], ["Ta", 0.5172, 0.7518, 0.8052], ["Sc", 0.4167, 0.089, 0.3284], ["O", 0.351, 0.3066, 0.7389], ["O", 0.6381, 0.1625, 0.7868], ["O", 0.68, 0.1945, 0.5927], ["O", 0.9575, 0.6609, 0.648], ["O", 0.517, 0.4594, 0.6761], ["O", 0.4751, 0.4725, 0.5122], ["O", 0.1559, 0.4499, 0.6697], ["Ta", 0.9183, 0.5976, 0.7366], ["O", 0.3253, 0.0814, 0.6077], ["Ta", 0.0038, 0.6632, 0.5715], ["O", 0.758, 0.4807, 0.2322], ["O", 0.3744, 0.6105, 0.4382], ["Ta", 0.8744, 0.9559, 0.8466], ["Ta", 0.7848, 0.6202, 0.3663], ["O", 0.3696, 0.6567, 0.3298], ["O", 0.5709, 0.3783, 0.7984], ["Ta", 0.5336, 0.4974, 0.7542], ["Sc", 0.278, 0.6321, 0.7051], ["Ta", 0.6991, 0.3231, 0.826], ["O", 0.6035, 0.6276, 0.3674], ["O", 0.4233, 0.7072, 0.5456], ["Ta", 0.6897, 0.3124, 0.2734], ["O", 0.1257, 0.3951, 0.459], ["O", 0.2, 0.724, 0.5642], ["Ta", 0.0635, 0.7729, 0.4402], ["O", 0.9531, 0.1259, 0.884], ["Ta", 0.9808, 0.2284, 0.4363], ["Ta", 0.515, 0.1695, 0.5559], ["Sc", 0.7052, 0.508, 0.6415], ["O", 0.3516, 0.3498, 0.4046], ["O", 0.65, 0.7137, 0.4727], ["O", 0.6393, 0.1745, 0.3361], ["O", 0.0253, 0.2925, 0.3577], ["O", 0.813, 0.2482, 0.2576], ["O", 0.8968, 0.2347, 0.5091], ["O", 0.4479, 0.9754, 0.5496], ["Ta", 0.3899, 0.2385, 0.6701], ["O", 0.0764, 0.8729, 0.5896], ["O", 0.8031, 0.495, 0.5709], ["O", 0.0356, 0.2035, 0.6808], ["Sc", 0.2224, 0.5777, 0.5032], ["O", 0.6352, 0.6593, 0.2427], ["Sc", 0.7075, 0.5894, 0.5172], ["O", 0.4092, 0.5883, 0.7532], ["Sc", 0.1388, 0.8731, 0.6722], ["Sc", 0.4919, 0.5941, 0.2972], ["O", 0.3859, 0.7006, 0.8551], ["O", 0.8131, 0.2269, 0.4098], ["O", 0.0783, 0.137, 0.5624], ["O", 0.1406, 0.9549, 0.4847], ["O", 0.9086, 0.82, 0.8785], ["O", 0.8518, 0.0213, 0.4668], ["Sc", 0.131, 0.1703, 0.7446], ["Sc", 0.2698, 0.1263, 0.4254], ["O", 0.6144, 0.2935, 0.896], ["O", 0.0835, 0.1301, 0.4089], ["Ta", 0.1856, 0.05, 0.5524], ["Sc", 0.4433, 0.5487, 0.5895], ["O", 0.5044, 0.8784, 0.7535], ["Ta", 0.737, 0.8747, 0.4257], ["O", 0.735, 0.5877, 0.724], ["O", 0.9359, 0.6077, 0.4026], ["O", 0.2969, 0.3173, 0.6234], ["O", 0.4578, 0.1553, 0.4068], ["Sc", 0.8304, 0.1613, 0.3283], ["Ta", 0.9575, 0.3466, 0.6987], ["Ta", 0.4817, 0.5165, 0.4392], ["O", 0.2193, 0.4509, 0.5634], ["O", 0.3574, 0.8904, 0.3436], ["O", 0.5416, 0.953, 0.6463], ["O", 0.133, 0.9011, 0.3857], ["O", 0.0073, 0.512, 0.5268], ["O", 0.8448, 0.298, 0.8713], ["O", 0.7806, 0.1555, 0.6996], ["O", 0.9331, 0.7099, 0.5078], ["O", 0.065, 0.5471, 0.7345], ["Ta", 0.5917, 0.0549, 0.712], ["Ta", 0.3936, 0.8133, 0.6001], ["O", 0.8526, 0.5068, 0.8052], ["O", 0.713, 0.4313, 0.3389], ["O", 0.2161, 0.7326, 0.4416], ["O", 0.9588, 0.004, 0.7813], ["O", 0.9643, 0.2988, 0.7748], ["O", 0.8741, 0.8047, 0.4126], ["Sc", 0.194, 0.2702, 0.339], ["O", 0.9466, 0.3254, 0.6135], ["O", 0.4939, 0.1547, 0.6995], ["O", 0.4123, 0.6714, 0.6442], ["O", 0.5624, 0.8776, 0.4104], ["O", 0.6579, 0.2742, 0.5001], ["Ta", 0.1177, 0.298, 0.6094], ["O", 0.0211, 0.1117, 0.2884], ["O", 0.2037, 0.075, 0.6941], ["O", 0.1731, 0.2736, 0.8178], ["Ta", 0.8353, 0.3269, 0.5503], ["O", 0.8813, 0.7486, 0.3128], ["O", 0.3568, 0.1749, 0.5113], ["O", 0.3519, 0.3921, 0.2813], ["O", 0.8101, 0.9693, 0.3554], ["Sc", 0.662, 0.2859, 0.4114], ["O", 0.6571, 0.6222, 0.5908], ["O", 0.0415, 0.7882, 0.7427], ["O", 0.8252, 0.4144, 0.6911], ["O", 0.4997, 0.2064, 0.2578], ["O", 0.6605, 0.4922, 0.4372], ["O", 0.5376, 0.3137, 0.609], ["O", 0.6876, 0.9049, 0.84], ["O", 0.145, 0.4846, 0.8737], ["O", 0.2505, 0.1224, 0.3359], ["Sc", 0.9967, 0.9544, 0.3462], ["Ta", 0.3764, 0.7663, 0.3878], ["Ta", 0.0394, 0.3082, 0.844], ["O", 0.6181, 0.6476, 0.8075], ["H", 0.0423, 0.1078, 0.2508], ["H", 0.3837, 0.3336, 0.264], ["H", 0.7237, 0.7451, 0.2406], ["H", 0.729, 0.5511, 0.2335], ["H", 0.2415, 0.5707, 0.8697], ["H", 0.8947, 0.7319, 0.8648], ["H", 0.5331, 0.3035, 0.9011], ["H", 0.8239, 0.285, 0.9097]]}, "structure_after_r2scan": {"lattice_angstrom": [[11.0, 0.0, 0.0], [-5.5, 9.526, 0.0], [0.0, 0.0, 24.666]], "sites_fractional": [["Mo", 0.06, 0.6572, 0.069], ["S", 0.7289, 0.3245, 0.0068], ["S", 0.7253, 0.3215, 0.1323], ["Mo", 0.2268, 0.9906, 0.0682], ["S", 0.893, 0.6559, 0.0054], ["S", 0.894, 0.6592, 0.1317], ["Mo", 0.06, 0.1573, 0.0685], ["S", 0.7265, 0.8241, 0.0047], ["S", 0.7275, 0.8249, 0.1311], ["Mo", 0.2268, 0.4908, 0.0692], ["S", 0.8933, 0.1591, 0.0058], ["S", 0.8934, 0.1556, 0.1325], ["Mo", 0.3936, 0.8237, 0.0687], ["S", 0.0596, 0.49, 0.0061], ["S", 0.0608, 0.4915, 0.1331], ["Mo", 0.3934, 0.3238, 0.0685], ["S", 0.0604, 0.9914, 0.005], ["S", 0.0601, 0.9903, 0.1317], ["Mo", 0.5602, 0.6571, 0.0686], ["S", 0.2265, 0.3246, 0.0053], ["S", 0.2267, 0.3233, 0.1321], ["Mo", 0.7266, 0.9909, 0.0683], ["S", 0.3929, 0.6566, 0.0055], ["S", 0.3944, 0.6575, 0.1323], ["Mo", 0.5598, 0.1565, 0.0686], ["S", 0.2266, 0.823, 0.0053], ["S", 0.2271, 0.8246, 0.1319], ["Mo", 0.7268, 0.4903, 0.0694], ["S", 0.3941, 0.1576, 0.005], ["S", 0.3926, 0.1568, 0.1317], ["Mo", 0.8936, 0.8242, 0.0679], ["S", 0.5609, 0.4904, 0.0054], ["S", 0.5591, 0.4899, 0.1322], ["Mo", 0.8941, 0.324, 0.0701], ["S", 0.5597, 0.9904, 0.005], ["S", 0.5603, 0.9903, 0.132], ["O", 0.2944, 0.7971, 0.6646], ["Ta", 0.5488, 0.7572, 0.8052], ["Sc", 0.4452, 0.0929, 0.3267], ["O", 0.3754, 0.3121, 0.7385], ["O", 0.6677, 0.1696, 0.7848], ["O", 0.7091, 0.1992, 0.5926], ["O", 0.9851, 0.6632, 0.6478], ["O", 0.5431, 0.4613, 0.6756], ["O", 0.503, 0.4768, 0.5112], ["O", 0.1874, 0.446, 0.6705], ["Ta", 0.9443, 0.595, 0.7369], ["O", 0.3548, 0.085, 0.6076], ["Ta", 0.0318, 0.6682, 0.5713], ["O", 0.7597, 0.4887, 0.2328], ["O", 0.4026, 0.6154, 0.4387], ["Ta", 0.9067, 0.9616, 0.8484], ["Ta", 0.8137, 0.6273, 0.3655], ["O", 0.3925, 0.6557, 0.3309], ["O", 0.5968, 0.3807, 0.7983], ["Ta", 0.5616, 0.5006, 0.7538], ["Sc", 0.3047, 0.6322, 0.7042], ["Ta", 0.7212, 0.3222, 0.8271], ["O", 0.6314, 0.6324, 0.3659], ["O", 0.4518, 0.7107, 0.5448], ["Ta", 0.7156, 0.3226, 0.2718], ["O", 0.1562, 0.3967, 0.4591], ["O", 0.2275, 0.7241, 0.5644], ["Ta", 0.0916, 0.7778, 0.4399], ["O", 0.9841, 0.1321, 0.8857], ["Ta", 0.0097, 0.233, 0.4351], ["Ta", 0.5439, 0.1725, 0.5564], ["Sc", 0.732, 0.51, 0.6411], ["O", 0.3799, 0.3561, 0.4033], ["O", 0.6786, 0.7188, 0.4713], ["O", 0.6693, 0.1833, 0.3342], ["O", 0.0565, 0.2998, 0.357], ["O", 0.8488, 0.2701, 0.2573], ["O", 0.9283, 0.2406, 0.509], ["O", 0.4739, 0.9778, 0.5496], ["Ta", 0.4153, 0.2412, 0.67], ["O", 0.1069, 0.8764, 0.5891], ["O", 0.8309, 0.5002, 0.5703], ["O", 0.0571, 0.1987, 0.6769], ["Sc", 0.25, 0.5805, 0.503], ["O", 0.6697, 0.6873, 0.2449], ["Sc", 0.7349, 0.5939, 0.5162], ["O", 0.4397, 0.5945, 0.7524], ["Sc", 0.1656, 0.8761, 0.673], ["Sc", 0.5186, 0.6025, 0.2959], ["O", 0.4185, 0.7035, 0.8556], ["O", 0.8436, 0.2354, 0.409], ["O", 0.1064, 0.1394, 0.5599], ["O", 0.1718, 0.9588, 0.4844], ["O", 0.9313, 0.8254, 0.8852], ["O", 0.8795, 0.0267, 0.4661], ["Sc", 0.1562, 0.1798, 0.745], ["Sc", 0.2989, 0.1314, 0.4248], ["O", 0.6233, 0.2715, 0.8943], ["O", 0.1123, 0.135, 0.4078], ["Ta", 0.2162, 0.0545, 0.5519], ["Sc", 0.4686, 0.5499, 0.5888], ["O", 0.5349, 0.8842, 0.7532], ["Ta", 0.7649, 0.8813, 0.4247], ["O", 0.7616, 0.5868, 0.724], ["O", 0.9648, 0.6143, 0.4013], ["O", 0.322, 0.3164, 0.6216], ["O", 0.4865, 0.1628, 0.405], ["Sc", 0.8619, 0.1739, 0.3266], ["Ta", 0.9854, 0.3458, 0.6971], ["Ta", 0.5103, 0.5223, 0.4383], ["O", 0.2466, 0.4559, 0.5638], ["O", 0.3863, 0.895, 0.3443], ["O", 0.5696, 0.9556, 0.6458], ["O", 0.1603, 0.9063, 0.3853], ["O", 0.0337, 0.5164, 0.5256], ["O", 0.8741, 0.2994, 0.8695], ["O", 0.8097, 0.1561, 0.7002], ["O", 0.9612, 0.7146, 0.507], ["O", 0.0907, 0.544, 0.7327], ["Ta", 0.6194, 0.058, 0.7111], ["Ta", 0.421, 0.8157, 0.5995], ["O", 0.8788, 0.5032, 0.8051], ["O", 0.7414, 0.438, 0.3384], ["O", 0.2437, 0.7368, 0.4414], ["O", 0.9946, 0.0067, 0.7837], ["O", 0.0121, 0.2972, 0.7721], ["O", 0.9017, 0.8108, 0.4116], ["Sc", 0.2246, 0.2765, 0.3376], ["O", 0.9761, 0.3336, 0.6128], ["O", 0.5181, 0.1551, 0.699], ["O", 0.4396, 0.6736, 0.6436], ["O", 0.5891, 0.882, 0.4103], ["O", 0.688, 0.2791, 0.4999], ["Ta", 0.1423, 0.2976, 0.6076], ["O", 0.0492, 0.1176, 0.2879], ["O", 0.2283, 0.0797, 0.694], ["O", 0.2084, 0.274, 0.8219], ["Ta", 0.8631, 0.3322, 0.5486], ["O", 0.912, 0.7552, 0.3119], ["O", 0.3875, 0.179, 0.5109], ["O", 0.3848, 0.3986, 0.2806], ["O", 0.8392, 0.978, 0.3551], ["Sc", 0.6905, 0.2926, 0.4101], ["O", 0.6822, 0.623, 0.5902], ["O", 0.0692, 0.7855, 0.7428], ["O", 0.8523, 0.4146, 0.6906], ["O", 0.5268, 0.2082, 0.2559], ["O", 0.6896, 0.4975, 0.4364], ["O", 0.5644, 0.3164, 0.609], ["O", 0.7208, 0.9122, 0.838], ["O", 0.178, 0.4886, 0.8749], ["O", 0.2797, 0.1277, 0.3352], ["Sc", 0.0253, 0.9599, 0.3452], ["Ta", 0.4028, 0.7696, 0.3881], ["Ta", 0.0748, 0.3124, 0.8445], ["O", 0.6488, 0.6526, 0.8062], ["H", 0.0711, 0.1113, 0.2505], ["H", 0.4164, 0.3401, 0.263], ["H", 0.7609, 0.7699, 0.2465], ["H", 0.741, 0.5666, 0.2336], ["H", 0.2749, 0.574, 0.8704], ["H", 0.9412, 0.7474, 0.8734], ["H", 0.5315, 0.2597, 0.9003], ["H", 0.835, 0.2426, 0.9017]]}, "definitions": "The barrier for holes is the channel's valence edge less the insulator's, and that for electrons is the insulator's conduction edge less the channel's. By our own rule, the glass's valence edge passes over one filled level for every 20 anions, which in oxides usually puts it 0.2 to 0.7 eV under the highest, and with nitrogen can put it further. Its conduction edge passes over up to as many empty levels that are spread over fewer than ten atoms.", "run_times": ["r²SCAN and HSE06 on the channel in our DFT code, 2 runs (3 to 12 atoms): 8 to 30 s each on 16 vCPUs (AMD EPYC, Intel Xeon).", "melt, quench and vibrations of the glass with PET-MAD, 6 runs (99 atoms): 2,067 to 2,148 s each on 4 vCPUs (AMD EPYC).", "r²SCAN relaxation of the glass in our DFT code, 6 runs (99 atoms): 135 to 538 s each on 16 vCPUs (AMD EPYC, Intel Xeon).", "levels of the glass in our DFT code, once with HSE06 and twice with dielectric-dependent PBE0, 6 runs (99 atoms): 218 to 419 s each on 16 vCPUs (AMD EPYC).", "melt and quench of the film with PET-MAD, 16 runs (124 atoms): 1,950 to 2,430 s each on 4 vCPUs (AMD EPYC).", "relaxation of the sheet on the film with PET-MAD and D3, 16 runs (160 atoms): 234 to 647 s each on 4 vCPUs (AMD EPYC, Intel Xeon).", "r²SCAN+rVV10 relaxation of the stack in our DFT code, 16 runs (160 atoms): 65 to 120 s each on 16 vCPUs (AMD EPYC, Intel Xeon)."]}